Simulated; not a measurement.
{"material": "amorphous Mo₅₄B₃₀Ti₁₀W₆", "nominal_atomic_percent": {"B": 30.0, "Mo": 54.0, "Ti": 10.0, "W": 6.0}, "how_its_cells_were_made": "The learned potential PET-MAD-S 1.6 cooled 6 melts of about 100 atoms (starting temperature 3900 to 4200 K) at 110 to 120 K/ps, with its pressure corrected to DFT's, to 45% of their starting temperature, and then to 300 K in a few ps. VASP, in r²SCAN at one k-point, without spin, then relaxed each glass's atoms and volume at 0 K. So fast a quench leaves more disorder than a real glass has, and the composition may really crystallise or unmix.", "cell": "Number 1 of 6. One cell's values scatter about the glass's.", "atoms_in_the_cell": {"B": 30, "Mo": 54, "Ti": 10, "W": 6}, "structure": {"method": "A learned potential's quench, relaxed in r²SCAN by VASP.", "cubic_cell_side_angstrom": 10.965, "positions_angstrom": {"B": [[0.17, 0.78, 9.01], [0.29, 6.39, 3.68], [1.12, 8.84, 9.25], [1.51, 6.75, 2.37], [6.51, 1.7, 8.82], [9.52, 8.79, 1.36], [6.82, 0.66, 3.48], [5.63, 7.51, 8.05], [0.29, 3.54, 7.25], [4.23, 7.63, 0.15], [0.82, 9.13, 5.81], [8.52, 4.69, 8.45], [5.99, 3.65, 2.23], [8.63, 8.62, 6.0], [3.59, 0.09, 6.2], [5.22, 8.94, 4.37], [2.85, 3.52, 1.34], [1.13, 5.72, 0.85], [7.61, 3.64, 4.91], [7.09, 1.14, 10.45], [6.86, 8.75, 7.9], [9.95, 3.38, 5.9], [4.86, 5.82, 4.74], [0.15, 10.76, 3.26], [8.2, 9.3, 9.03], [10.8, 0.48, 1.68], [4.57, 7.44, 4.44], [8.4, 5.47, 1.93], [4.68, 6.34, 3.04], [4.22, 0.14, 1.91]], "Mo": [[7.82, 10.12, 0.28], [8.38, 1.56, 4.86], [4.04, 0.65, 8.47], [7.4, 3.31, 10.12], [10.35, 6.71, 1.66], [6.1, 1.37, 1.49], [1.21, 4.4, 2.64], [6.6, 7.28, 5.81], [7.96, 10.68, 7.07], [8.45, 5.71, 10.48], [2.11, 4.08, 10.31], [4.87, 3.66, 0.3], [4.6, 9.82, 0.14], [1.99, 10.67, 1.94], [3.0, 1.9, 2.89], [2.96, 8.97, 5.13], [1.73, 7.56, 7.3], [6.83, 5.37, 3.67], [10.43, 7.36, 5.73], [3.64, 2.27, 5.95], [8.38, 7.18, 7.95], [5.05, 9.44, 6.72], [7.69, 7.63, 1.44], [10.6, 10.36, 10.77], [9.1, 1.64, 0.7], [10.59, 5.59, 8.15], [8.43, 5.26, 6.19], [10.04, 10.27, 5.18], [10.28, 9.28, 7.78], [8.09, 3.11, 2.48], [0.82, 8.63, 3.49], [10.18, 3.23, 9.24], [10.43, 1.41, 6.9], [2.04, 10.8, 10.0], [10.13, 4.19, 0.84], [7.16, 9.9, 4.81], [1.19, 6.6, 9.78], [6.34, 5.35, 8.4], [5.63, 4.28, 6.07], [5.82, 2.52, 4.12], [1.7, 0.3, 4.79], [3.95, 6.08, 9.48], [8.87, 0.8, 9.13], [3.57, 1.6, 0.13], [1.85, 2.25, 8.47], [3.3, 5.88, 1.27], [6.2, 10.47, 9.13], [8.81, 7.5, 3.75], [4.1, 4.22, 3.21], [3.49, 8.63, 9.03], [2.58, 6.3, 4.33], [4.1, 6.79, 6.68], [6.48, 7.85, 10.1], [5.82, 1.2, 6.59]], "Ti": [[1.84, 8.3, 0.53], [9.65, 4.67, 3.78], [9.76, 7.95, 10.23], [3.78, 8.42, 2.49], [1.32, 2.84, 5.22], [8.88, 10.55, 2.67], [1.69, 10.52, 7.38], [0.98, 2.02, 0.47], [5.97, 5.74, 1.02], [2.53, 4.66, 7.39]], "W": [[4.77, 3.25, 8.58], [0.52, 5.13, 5.63], [6.18, 9.72, 2.38], [4.56, 0.1, 4.15], [7.9, 2.85, 7.29], [10.6, 1.96, 3.24]]}}, "density": {"method": "The volume that VASP's r²SCAN gave after the learned potential's quench.", "known_error": "Against 31 measured amorphous metals it was 3% high on average, and its root-mean-square error in a change was 9%.", "g_per_cm3": 8.93}, "resistivity": {"method": "Calculated by the Kubo–Greenwood formula, in r²SCAN without spin, by our plane-wave PAW DFT code, at 500 eV on a shifted 3×3×3 mesh. The formula's delta function is broadened to a half-width of 0.1 eV at 1/e of its height. The conductivity is averaged over the axes. The structure is VASP's relaxed one, with no thermal motion, so the temperature enters only by the Fermi function. Spin–orbit coupling, localisation beyond the cell, and a real sample's impurities, voids and surfaces are left out.", "known_error": "It narrowly missed our bar on 93 measured amorphous metals with under 40% of Mn, Fe and Co. It was about 10% low on average, and the root-mean-square error of the logarithm was 26% (32% among films), against 53% for one constant. By a split made afterwards, the 71 that are based on transition metals give 21% against 28%, with 83% of clearly different pairs in the right order, where our bar is 85%. All ten that measure over 300 µΩ cm came out at 0.4 to 0.7 of that. Only one of the 93 held nitrogen, and none was a boride or phosphide of an early transition metal.", "cautions": ["Some of these results are doubtful; see the notes after them."], "at_300_k_microohm_cm": 153.0, "at_other_broadenings_microohm_cm": {"0.05 eV": 157.0, "0.2 eV": 145.0, "0.4 eV": 140.0}, "notes_on_the_results": {"cautions": ["In this cell, the program found no broadening at which the conductivity is level at 300 K.", "Among the checked alloys that were calculated at 100 to 200 µΩ cm, one constant did as well as this method (22%), so a small difference from another such alloy may not be real."]}}, "density_of_states": {"method": "Our sums over the same levels, in r²SCAN without spin, by our plane-wave PAW DFT code, each broadened by exp(−x²/s²) with s = 0.15 eV, and counting both spins.", "known_error": "It wasn't checked against measurements. A measured Sommerfeld coefficient is larger than the bare one, by the electrons' coupling to vibrations and spins.", "at_the_fermi_level_per_ev_and_atom": 0.57}, "run_times": ["r²SCAN ground state and Kubo–Greenwood sums in our DFT code (100 atoms): 159 s on 16 vCPUs (AMD EPYC)."]}